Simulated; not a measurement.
{"series": "Wet etching by H₂O₂, as an oxidant, with 3 further water molecules: Ge(GeH₃)–GeH₃, with H or OH on the centre", "what_changes": "the number of OH groups on the centre", "about": "These values are gathered from the members' own records, and the series may have further members that aren't given here. A pair of members is compared in the methods that have both. The methods disagree on it if two put it in opposite orders, each by more than any stated margin, and it's otherwise too close to tell if one is within that margin. Signs are counted likewise. A percentage is null where the mean size is within the margin. Agreement between methods doesn't show that they're right.", "quantities": [{"quantity": "the free-energy barrier at 25 °C, in kJ/mol, as the largest rise from the separate reactants, their complex or an intermediate", "methods_and_checks": ["Each cluster is a free molecule, whose name gives the bond that breaks after a dash, or as atoms 1 and 2 of its SMILES, and one step's rate isn't a film's etch rate. The functionals' values are def2-TZVPD single points by PySCF 2.15.1, in SMD water unless another continuum is named, on B3LYP-D4's structures, which a learned potential proposed, and with B3LYP-D4's vibrations. Any CCSD(T) is Psi4 1.11's DLPNO, with MP2's correction to the basis limit and ωB97M-V's solvation. The separate reactants are the cluster alone, and the etchant with its waters, each at 1 mol/L but for water, which is pure. Every method's barrier is along the path whose top is the lowest found by ωB97M-V, though it may start from a minimum beside that path, and every method's highest free energy is on that same path, which needn't be the lowest by the other methods. These calculations missed their check against measurements. ωB97M-V's barriers are 13 kJ/mol (17%) off on average for molecules in water, and order 49 of 53 clearly different pairs rightly, but its differences are about as far off as the measured ones are large. Against films' etch rates it's 27 kJ/mol (30%) off for Si, Ge and their compounds, and 44 (54%) too low for metals' oxides. It orders only 24 of 35 clear pairs of films rightly, and wrongly makes nitride faster than silica in dilute HF, and Ge slower than Si in H₂O₂.", "In our oxidations by peroxides, ωB97M-V is on average 14 kJ/mol (about 12% of the barrier) above CCSD(T) at 100 highest saddles whose O–O is over 1.7 Å, by up to 49, but on average level with it at 292 shorter ones. So a barrier with a long O–O is probably too high, and its choice between two mechanisms with unlike O–O lengths is unreliable.", "The products' complex is the lowest oxidised form that was found, which may lie further steps beyond the last saddle."], "members": [{"member": "GeH₂(GeH₃)–GeH₃", "note": "Oxidation in one step. Its record lists a doubt.", "ωB97M-V": 177.0, "LC-ωPBE-D3(BJ)": 201.9, "ωB97M-V in C-PCM": 180.3}, {"member": "GeH(GeH₃)(OH)–GeH₃", "note": "Oxidation in several steps.", "ωB97M-V": 150.3, "PBE0-D3(BJ)": 140.6, "LC-ωPBE-D3(BJ)": 173.1, "ωB97M-V in C-PCM": 153.0}]}, {"quantity": "the path's highest free energy above the separate reactants at 25 °C, in kJ/mol", "methods_and_checks": ["Each cluster is a free molecule, whose name gives the bond that breaks after a dash, or as atoms 1 and 2 of its SMILES, and one step's rate isn't a film's etch rate. The functionals' values are def2-TZVPD single points by PySCF 2.15.1, in SMD water unless another continuum is named, on B3LYP-D4's structures, which a learned potential proposed, and with B3LYP-D4's vibrations. Any CCSD(T) is Psi4 1.11's DLPNO, with MP2's correction to the basis limit and ωB97M-V's solvation. The separate reactants are the cluster alone, and the etchant with its waters, each at 1 mol/L but for water, which is pure. Every method's barrier is along the path whose top is the lowest found by ωB97M-V, though it may start from a minimum beside that path, and every method's highest free energy is on that same path, which needn't be the lowest by the other methods. These calculations missed their check against measurements. ωB97M-V's barriers are 13 kJ/mol (17%) off on average for molecules in water, and order 49 of 53 clearly different pairs rightly, but its differences are about as far off as the measured ones are large. Against films' etch rates it's 27 kJ/mol (30%) off for Si, Ge and their compounds, and 44 (54%) too low for metals' oxides. It orders only 24 of 35 clear pairs of films rightly, and wrongly makes nitride faster than silica in dilute HF, and Ge slower than Si in H₂O₂.", "In our oxidations by peroxides, ωB97M-V is on average 14 kJ/mol (about 12% of the barrier) above CCSD(T) at 100 highest saddles whose O–O is over 1.7 Å, by up to 49, but on average level with it at 292 shorter ones. So a barrier with a long O–O is probably too high, and its choice between two mechanisms with unlike O–O lengths is unreliable.", "The products' complex is the lowest oxidised form that was found, which may lie further steps beyond the last saddle."], "members": [{"member": "GeH₂(GeH₃)–GeH₃", "ωB97M-V": 177.0, "LC-ωPBE-D3(BJ)": 201.9, "ωB97M-V in C-PCM": 180.3}, {"member": "GeH(GeH₃)(OH)–GeH₃", "ωB97M-V": 150.3, "PBE0-D3(BJ)": 140.6, "LC-ωPBE-D3(BJ)": 173.1, "ωB97M-V in C-PCM": 153.0}]}, {"quantity": "the free energy of the whole reaction with the neutral reagent, between separate molecules with no explicit water at 25 °C, in kJ/mol", "methods_and_checks": ["Each cluster is a free molecule, whose name gives the bond that breaks after a dash, or as atoms 1 and 2 of its SMILES, and one step's rate isn't a film's etch rate. The functionals' values are def2-TZVPD single points by PySCF 2.15.1, in SMD water unless another continuum is named, on B3LYP-D4's structures, which a learned potential proposed, and with B3LYP-D4's vibrations. Any CCSD(T) is Psi4 1.11's DLPNO, with MP2's correction to the basis limit and ωB97M-V's solvation. The separate reactants are the cluster alone, and the etchant with its waters, each at 1 mol/L but for water, which is pure.", "Against eight measured equilibria, ωB97M-V's net reactions are 28 kJ/mol (109%) too favourable for the four in which HF replaces a borate's OH, and 6 (47%) off on average for the rest."], "members": [{"member": "GeH₂(GeH₃)–GeH₃", "ωB97M-V": -341.5, "PBE0-D3(BJ)": -325.2, "r²SCAN-D4": -334.5, "LC-ωPBE-D3(BJ)": -339.6, "CCSD(T)": -347.4, "ωB97M-V in C-PCM": -335.0}, {"member": "GeH(GeH₃)(OH)–GeH₃", "ωB97M-V": -367.7, "PBE0-D3(BJ)": -350.6, "r²SCAN-D4": -360.7, "LC-ωPBE-D3(BJ)": -366.3, "CCSD(T)": -373.7, "ωB97M-V in C-PCM": -362.1}], "agreement": {"margin": 4.0, "all methods": {"on_each_member's_sign": {"agree": 2, "disagree": 0}, "on_each_pair's_order": {"agree": 1, "disagree": 0}}, "PBE0-D3(BJ) against ωB97M-V": {"on_each_member's_sign": {"agree": 2, "disagree": 0}, "on_each_pair's_order": {"agree": 1, "disagree": 0}, "mean_difference": 16.7, "mean_absolute_difference_as_percent_of_the_mean_size": 4.7, "mean_absolute_difference_in_changes_between_members_as_percent_of_their_mean_size": 3.1}, "r²SCAN-D4 against ωB97M-V": {"on_each_member's_sign": {"agree": 2, "disagree": 0}, "on_each_pair's_order": {"agree": 1, "disagree": 0}, "mean_difference": 7.0, "mean_absolute_difference_as_percent_of_the_mean_size": 2.0, "mean_absolute_difference_in_changes_between_members_as_percent_of_their_mean_size": 0.0}, "LC-ωPBE-D3(BJ) against ωB97M-V": {"on_each_member's_sign": {"agree": 2, "disagree": 0}, "on_each_pair's_order": {"agree": 1, "disagree": 0}, "mean_difference": 1.65, "mean_absolute_difference_as_percent_of_the_mean_size": 0.5, "mean_absolute_difference_in_changes_between_members_as_percent_of_their_mean_size": 1.9}, "CCSD(T) against ωB97M-V": {"on_each_member's_sign": {"agree": 2, "disagree": 0}, "on_each_pair's_order": {"agree": 1, "disagree": 0}, "mean_difference": -5.95, "mean_absolute_difference_as_percent_of_the_mean_size": 1.7, "mean_absolute_difference_in_changes_between_members_as_percent_of_their_mean_size": 0.4}, "ωB97M-V in C-PCM against ωB97M-V": {"on_each_member's_sign": {"agree": 2, "disagree": 0}, "on_each_pair's_order": {"agree": 1, "disagree": 0}, "mean_difference": 6.05, "mean_absolute_difference_as_percent_of_the_mean_size": 1.7, "mean_absolute_difference_in_changes_between_members_as_percent_of_their_mean_size": 3.4}}}]}